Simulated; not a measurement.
{"formula": "Co7Ir3", "space_group": "C2/m", "property": "plasma frequency and Fermi velocity", "method": {"name": "r²SCAN", "program": "The DFT code and BoltzTraP2 26.3.1", "known_error": "In our tests on 28 metals, its plasma frequencies missed the measured ones by 13% in the median and were mostly too high, most of all in the magnets Fe and FeSn, at 1.7 and 2.6 times the measured."}, "notes": ["BoltzTraP2 interpolated the bands from 3455 irreducible k-points. The sums over the Fermi surface are at 300 K, without spin–orbit coupling. The plasma frequency is Drude's, unscreened. All electrons are taken to have one mean free path λ, which isn't calculated. Correlations that make electrons heavier are left out.", "These are the figures of the magnetic order that is given, and can change much with that order.", "The remaining notes are on the crystal's structure and ground state.", "r²SCAN puts the magnetic metals Cr, Fe and Co too low in energy beside many of their compounds, so one that has been made can seem unstable, most of all where that element is among its competing phases.", "The magnetic orders were compared without spin–orbit coupling, which is strong on Ir, and can change which is lowest.", "r²SCAN can give a metal moments that are too large, or that the real one lacks, and can choose the wrong order."], "structure": {"cell": {"a": 13.174, "b": 3.662, "c": 5.169, "beta": 101.87}, "sites": [["Co", "2a", 0, 0, 0], ["Co", "4i", 0.2002, 0, 0.597], ["Co", "4i", 0.4014, 0, 0.6988], ["Co", "4i", 0.4018, 0, 0.1978], ["Ir", "2c", 0, 0, 0.5], ["Ir", "4i", 0.1974, 0, 0.1063]], "relaxed_in": "r²SCAN", "starting_structure": "a calculated one from the Alexandria database"}, "values": {"plasma_frequency_eV": 5.29, "rms_fermi_velocity_1e5_m_per_s": 4.01, "resistivity_times_mean_free_path_1e-16_ohm_m2": 8.2, "lowest_plasma_frequency_eV": 4.84, "highest_plasma_frequency_eV": 5.71, "resistivity_times_mean_free_path_along_best_axis_1e-16_ohm_m2": 6.94, "resistivity_times_mean_free_path_along_worst_axis_1e-16_ohm_m2": 9.58, "spin_polarisation_of_current_percent": 11}, "ground_state": {"method": "r²SCAN", "program": "dft", "energy_above_hull_meV_per_atom": 37, "magnetic_order": "ferromagnetic"}, "notes_on_the_results": {"notes": ["The plasma frequency is 5.71 eV along b, 5.29 at 13° from c and 4.84 at 13° from the normal to the bc plane, with a root mean square of 5.29.", "The resistivity times λ is 6.94 × 10⁻¹⁶ Ω m² along b, 8.53 at 22° from c and 9.58 at 12° from [101], with a harmonic mean of 8.20.", "The mean plasma frequency is 3.95 eV for the majority spin and 3.52 eV for the minority spin, which add in squares. In these sums the two spins have 0.19 and 0.62 states per eV and atom, with root-mean-square velocities of 6.12 and 3.06 × 10⁵ m/s. With one relaxation time, the current's spin polarisation is 11%, in favour of the majority spin."]}, "run_times": {"this_property": ["r²SCAN single point with band energies, 20 runs (10 atoms, 768 k-points, spin-polarised): from 26 s (bands at 176 k-points) to 80 s (bands at 329 k-points) on 16 vCPUs (AMD EPYC), summing to 15 min.", "BoltzTraP2, band interpolation and Boltzmann transport, 3 runs (10 atoms, 23 bands): from 17 s (176 irreducible k-points) to 37 s (1,318 irreducible k-points) on 4 vCPUs (AMD EPYC), summing to 84 s.", "BoltzTraP2, band interpolation and Boltzmann transport (10 atoms, 24 bands, 3,455 irreducible k-points): 69 s on 32 vCPUs (AMD EPYC).", "Together these used 4.8 vCPU-hours."]}}